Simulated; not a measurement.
{"formula": "Ag2RhF8", "space_group": "C2/m", "property": "electronic permittivity and Born charges", "method": {"name": "HSE06 perturbation theory, with the ions held, on the structure from r²SCAN, in its magnetic order", "program": "dft", "known_error": "In our tests of HSE06 on 15 magnetic insulators, beside four in which it gave no value or didn't finish, the electronic permittivity was typically 6% from the measured one, and no crystal's mean error was much over 10%, except in two compounds of Eu, whose values were 20 and 51% too high, but no tested crystal had a moment on a 4d or 5d metal."}, "notes": ["The indices and the reflectance, at normal incidence, hold well below the gap and above the vibrations, and the polarisability is by Clausius and Mossotti's relation. A single permittivity is a mean over directions, and the single index and the reflectance follow from the mean electronic permittivity. The principal indices are listed lowest first, and the birefringence is their spread.", "Tensors have x along a and y in the plane of a and b, and a Born tensor is that of the atom at its site's listed position, with a row for each direction of the field. An element's sites are numbered in the structure's order.", "The structure's stability wasn't tested in HSE06.", "The remaining notes are on the crystal's structure and ground state.", "r²SCAN can choose the wrong magnetic order, or give one to a crystal that really has none."], "caution": "Some of these results are doubtful; see the notes after them.", "values": {"electronic_permittivity": 3.71, "refractive_index": 1.93, "principal_refractive_indices": [1.755, 1.775, 2.215], "birefringence": 0.461, "reflectance_below_the_gap": 0.1, "electronic_polarisability_Å3_per_formula_unit": 17.2, "electronic_permittivity_tensor": [[4.8, 0, 0.43], [0, 3.08, 0], [0.43, 0, 3.26]], "born_charges_e": [{"site": "Ag", "mean": 2.68, "tensor": [[3.55, 0, 0.15], [0, 2.2, 0], [0.38, 0, 2.3]]}, {"site": "Rh", "mean": 3.7, "tensor": [[3.53, 0, 0.24], [0, 4.41, 0], [-0.65, 0, 3.16]]}, {"site": "F1", "mean": -1.03, "tensor": [[-2.01, 0, -0.82], [0, -0.3, 0], [-0.6, 0, -0.78]]}, {"site": "F2", "mean": -1.29, "tensor": [[-1.64, 0, -0.21], [0, -0.58, 0], [-0.28, 0, -1.66]]}, {"site": "F3", "mean": -1.1, "tensor": [[-0.83, -0.48, 0.38], [-0.67, -1.76, 0.51], [0.41, 0.5, -0.72]]}]}, "structure": {"cell": {"a": 9.084, "b": 7.367, "c": 4.537, "beta": 85.44}, "sites": [["Ag", "4i", 0.3629, 0, 0.2609], ["Rh", "2a", 0, 0, 0], ["F", "4i", 0.1331, 0, 0.311], ["F", "4i", 0.4067, 0, 0.7509], ["F", "8j", 0.1215, 0.1823, 0.8142]], "relaxed_in": "r²SCAN", "starting_structure": "a calculated one from the Alexandria database"}, "ground_state": {"method": "r²SCAN", "program": "dft", "energy_above_hull_meV_per_atom": 43, "magnetic_order": "antiferromagnetic"}, "notes_on_the_results": {"notes": ["Where the gap without exact exchange is narrow or closed, as it is here, HSE06's electronic permittivity can be far off.", "The remaining notes are on the crystal's structure and ground state.", "Without a U, the gap in r²SCAN of a compound with moments on an open d shell can be several times too narrow.", "The ground state leaves out spin–orbit coupling, which is strong on Rh, and can change or remove the moments, and with them the order and any gap."]}, "run_times": {"this_property": ["HSE06 single point (22 atoms, 30 k-points, spin-polarised): 25 s on 16 vCPUs (AMD EPYC).", "HSE06 DFPT permittivity and Born charges with their ground state (22 atoms, 30 k-points, further k-points of its own for the field's response, spin-polarised): 5.8 min on 32 vCPUs (AMD EPYC).", "Together these used 3.2 vCPU-hours."]}}